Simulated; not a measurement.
{"formula": "Sc3Fe4Ge2Si2", "space_group": "Immm", "property": "magnetic ground state among collinear orders", "method": {"name": "r²SCAN", "program": "dft", "known_error": "On metals of V to Ni other than oxides and halides in our tests, it told rightly whether a magnet has a net moment or is an antiferromagnet in 82 of 96, made strong magnets' net moments 14% too large on average, and gave moments to 13 of 22 that have no magnetic order. Its competing phases and elements may have used any of our builds. Put on one zero, their energies agreed within 0.13 meV per atom in nine of ten, but about one magnetic run in fifty ended in another state."}, "notes": ["The moments are spins alone, and a site's is that within a sphere whose radius is about 0.4 of its atom's shortest bond.", "A label such as Sc2 counts that element's sites, in the structure's order.", "r²SCAN puts the magnetic metals Cr, Fe and Co too low in energy beside many of their compounds, so one that has been made can seem unstable, most of all where that element is among its competing phases.", "Plain r²SCAN's moments in the antiferromagnetic metals that we tested were about right where the measured ones are large, but 1 to 2 μB too high where those are about 2 μB or less. Plain r²SCAN also gives moments, small or large, to many metals that have no magnetic order."], "caution": "Some of these results are doubtful; see the notes after them.", "structure": {"cell": {"a": 3.96, "b": 6.625, "c": 12.831}, "sites": [["Sc", "2a", 0, 0, 0], ["Sc", "4j", 0.5, 0, 0.3749], ["Fe", "8l", 0, 0.3176, 0.3193], ["Ge", "4h", 0, 0.1977, 0.5], ["Si", "4i", 0, 0, 0.2245]], "relaxed_in": "r²SCAN", "starting_structure": "a calculated one from the Open Quantum Materials Database"}, "values": {"magnetic_order": "antiferromagnetic", "kind_of_order_is_decided_in_this_method": true, "net_moment_μB_per_formula_unit": 0.0, "site_moments_μB": {"Sc2": [0.04, -0.04], "Fe": [2.43, -2.43]}, "list_of_orders": [{"order": "spins opposed in none of the Fe–Fe pairs at 2.50 Å, none at 2.70 Å, none at 4.18 Å, none at 4.21 Å and all at 4.76 Å", "energy_meV_per_magnetic_atom": -11.5}, {"order": "parallel spins", "energy_meV_per_magnetic_atom": 0}, {"order": "the ground state's order (spins opposed in none of the Fe–Fe pairs at 2.50 Å, half at 2.70 Å, all at 4.18 Å, half at 4.21 Å and all at 4.76 Å)", "energy_meV_per_magnetic_atom": 1.9}, {"order": "spins opposed in none of the Fe–Fe pairs at 2.50 Å, half at 2.70 Å, all at 4.18 Å, half at 4.21 Å and none at 4.76 Å", "energy_meV_per_magnetic_atom": 8.6}, {"order": "spins opposed in all of the Fe–Fe pairs at 2.50 Å, none at 2.70 Å, all at 4.18 Å, all at 4.21 Å and all at 4.76 Å", "energy_meV_per_magnetic_atom": 116}]}, "ground_state": {"method": "r²SCAN", "program": "dft", "energy_above_hull_meV_per_atom": 23}, "notes_on_the_results": {"notes": ["By their coarse meshes of k-points, the list's energies can be several meV off.", "Spins are parallel out to 2.42 Å, and opposed in half of the Fe–Fe pairs at 2.81 Å and in all at 3.96 Å.", "This is the lowest state found from 18 collinear starts. The list's distances and energies, per Fe, are from rougher runs with fewer k-points, on the structure relaxed from parallel spins. With the two compared states relaxed and with the full k-points, this state lies 23 meV per Fe below parallel spins. The order that is lowest in the list ends 9.5 meV per Fe above this one. The list leaves out further states, from +38 up.", "In its magnetic order, a distortion shifts atoms by up to 0.02 Å, which is averaged out in the structure that is given."]}}